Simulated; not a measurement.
{"formula": "CaMn2Cm2Ti2O12", "space_group": "P1", "property": "Bader charges", "method": {"name": "r²SCAN+U (U = 1.7 eV on Mn and 1.4 eV on Ti), with Bader's analysis of the density", "program": "our DFT code", "known_error": "In our tests on over 100 crystals, our DFT code's and VASP's mean charges of an element differed by 0.01 e in the median, and by about 0.3 e at most, in perchlorates, where our DFT code's match a calculation with all the electrons."}, "notes": ["Sites are numbered by element in the order of the structure's list, and are given only where an element's atoms differ by 0.05 e or more.", "A Bader charge is not an oxidation state: in a salt it's usually smaller, and in an alloy it also counts how the atoms share the space.", "Our own script averages the atoms' charges, and gives any maximum of the density on a bond between two like atoms of a non-metal or metalloid to those atoms.", "The values leave out spin–orbit coupling.", "The remaining notes are on the crystal's structure and ground state.", "Nearly all the compounds of Cm from which the hull is built are copies of like elements' compounds, so a missing competing phase is likelier than usual.", "In our tests on oxides, the gap in r²SCAN with a U missed measured ones by 0.5 eV on average, and was about as often too wide as too narrow.", "With spin–orbit coupling a gap in r²SCAN+U is usually too narrow, so it needn't be nearer the real one than the gap without.", "r²SCAN+U can choose the wrong magnetic order, or give one to a crystal that really has none."], "caution": "The crystal's structure or ground state is in some doubt; see the notes after the results.", "structure": {"cell": {"a": 5.325, "b": 5.368, "c": 7.58, "alpha": 89.77, "beta": 90.01, "gamma": 89.64}, "sites": [["Ca", "1a", 0.0019, 0.0051, 0.0003], ["Mn", "1a", 0.0069, 0.5371, 0.2503], ["Mn", "1a", 0.5061, 0.0323, 0.7514], ["Cm", "1a", 0.0166, 0.0755, 0.5], ["Cm", "1a", 0.5139, 0.4977, 0.0003], ["Ti", "1a", 0.0082, 0.5434, 0.735], ["Ti", "1a", 0.5067, 0.0239, 0.2638], ["O", "1a", 0.077, 0.5446, 0.0054], ["O", "1a", 0.2065, 0.8252, 0.2766], ["O", "1a", 0.2145, 0.8328, 0.7251], ["O", "1a", 0.2733, 0.3112, 0.282], ["O", "1a", 0.2783, 0.307, 0.7197], ["O", "1a", 0.4388, 0.0508, 0.9961], ["O", "1a", 0.576, 0.0209, 0.5051], ["O", "1a", 0.7238, 0.7633, 0.7984], ["O", "1a", 0.7304, 0.7566, 0.2033], ["O", "1a", 0.7794, 0.2513, 0.7888], ["O", "1a", 0.7895, 0.2579, 0.213], ["O", "1a", 0.9417, 0.5292, 0.4957]], "relaxed_in": "r²SCAN+U (U = 1.7 eV on Mn and 1.4 eV on Ti)", "starting_structure": "a guess, made by putting other elements into another crystal's structure, with its cell estimated from like compounds, by learned potentials and a fit to DFT's volumes"}, "values": {"mean_charges_e": {"Ca": 1.6, "Mn": 2.04, "Cm": 2.15, "Ti": 2.36, "O": -1.22}, "charges_of_unlike_sites_e": {"O1": -1.26, "O2": -1.22, "O3": -1.23, "O4": -1.2, "O5": -1.2, "O6": -1.26, "O7": -1.18, "O8": -1.23, "O9": -1.22, "O10": -1.26, "O11": -1.26, "O12": -1.16}, "mean_basin_volumes_Å3": {"Ca": 10.9, "Mn": 6.5, "Cm": 15.9, "Ti": 6.7, "O": 12.2}}, "ground_state": {"method": "r²SCAN+U", "program": "our DFT code", "energy_above_hull_meV_per_atom": 60, "magnetic_order": "antiferromagnetic"}, "notes_on_the_results": {"notes": ["The remaining notes are on the crystal's structure and ground state.", "The ground state's band edges weren't searched for again with spin–orbit coupling, so its gap with that may be too wide."]}, "run_times": {"this_property": ["Our DFT code, r²SCAN+U single point with Bader charges (38 atoms, 96 k-points, spin-polarised): 2.5 min on 16 vCPUs (Intel Xeon)."]}}